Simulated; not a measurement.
{"formula": "CuInSeS", "space_group": "I2_12_12_1", "property": "lattice thermal conductivity", "of": {"temperature_K": 300}, "method": {"name": "the phonons' Boltzmann equation with three-phonon, four-phonon and isotope scattering, and wave-like tunnelling between branches, on forces from r²SCAN", "program": "The DFT code, phono3py 4.13 and FourPhonon 1.3, with our own scripts for the force constants", "known_error": "In our test of r²SCAN near 300 K on 44 crystals that are bonded in three dimensions, it lay typically 13% above single crystals' measured values and 50% above polycrystals', and one in ten was off by a factor of 2."}, "notes": ["Se and S are ordered here on sites with like surroundings, over which a real sample may mix them at random. The conductivity is the ordered model's. Scattering by disorder is left out, so the disordered alloy's may be several times lower, above all where it mixes unlike masses.", "The conductivity is a mean over directions, for the perfect lattice as it is at 0 K, whether or not that survives to this temperature.", "The force constants were fitted to the forces in 178 randomly displaced supercells, without the long-range forces of Born charges, for which the crystal's gap in r²SCAN is too narrow.", "The strongest bonds set the cubic forces' share, which says little of a loosely held atom.", "The carriers' medians are weighted by the heat that each mode carries, and that of the free path needn't be the product of the other two. These medians follow whichever modes still carry the heat, so more scattering can raise them.", "Branches are counted from the lowest at each wavevector.", "The phonons' mesh has 1,210 wavevectors, and a listed mode's share of the heat is that of all its equivalent wavevectors together. The modes nearest Γ also stand for the longer waves that the mesh misses, so their shares, and those of the lowest frequencies, depend on the mesh. The four-phonon rates are sampled at random, so the lifetime and share of a mode that is scattered mostly that way can be far off.", "Tunnelling between branches is in the conductivity, and is left out of the shares of the heat and of the medians.", "The grains' walls are taken to scatter every phonon. The values by axis within one grain have the bulk crystal's tunnelling.", "Wavevectors q are in the reciprocal axes of the conventional cell.", "The remaining notes are on the crystal's structure and ground state.", "r²SCAN puts Cu's and Ag's filled d levels too high, so such a compound's gap is typically 0.6 to 1.1 eV too narrow, and can close."], "values": {"conductivity_W_per_m_K": 6.3, "conductivity_by_axis_W_per_m_K": {"a": 6.5, "b": 6.4, "c": 6.1}, "isotopically_pure_conductivity_W_per_m_K": 6.3, "conductivity_in_100_nm_grains_W_per_m_K": 2.5, "conductivity_by_axis_within_one_100_nm_grain_W_per_m_K": {"a": 2.6, "b": 2.5, "c": 2.5}, "frequency_below_which_heat_is_carried_in_100_nm_grains_cm-1": {"50%": 41, "90%": 83}, "percent_of_heat_by_the_lowest_three_branches_in_100_nm_grains": 77, "lattice_thermal_diffusivity_mm2_per_s": 3.7, "isochoric_heat_capacity_MJ_per_m3_K": 1.7, "heat_carriers": {"median_free_path_nm": 190, "median_speed_km_per_s": 2.3, "median_lifetime_ps": 77, "percent_of_heat_capacity_that_carries_half_the_heat": 0.37}, "frequency_below_which_heat_is_carried_cm-1": {"50%": 30, "90%": 57}, "percent_of_heat_by_frequency_cm-1": {"0 to 20": 22, "20 to 30": 29, "30 to 40": 24, "40 to 50": 11, "50 to 60": 5, "60 to 70": 2, "70 to 80": 2, "over 80": 4}, "percent_of_heat_by_branch": {"1": 36, "2": 30, "3": 25, "4": 1, "5": 1, "6": 1, "7 to 24": 6}, "modes_that_carry_the_most_heat": [{"branch": 3, "at": "q = (1/11, 1/11, 0)", "equivalent_wavevectors": 4, "frequency_cm-1": 34, "speed_km_per_s": 4.2, "lifetime_ps": 110, "percent_of_heat": 3.6}, {"branch": 3, "at": "q = (0, 0, 1/5)", "equivalent_wavevectors": 2, "frequency_cm-1": 24, "speed_km_per_s": 4.0, "lifetime_ps": 190, "percent_of_heat": 3.6}, {"branch": 3, "at": "q = (1/11, 0, 0)", "equivalent_wavevectors": 2, "frequency_cm-1": 22, "speed_km_per_s": 4.0, "lifetime_ps": 210, "percent_of_heat": 3.5}, {"branch": 3, "at": "q = (0, 1/11, 0)", "equivalent_wavevectors": 2, "frequency_cm-1": 22, "speed_km_per_s": 4.0, "lifetime_ps": 200, "percent_of_heat": 3.4}, {"branch": 2, "at": "q = (0, 1/11, 0)", "equivalent_wavevectors": 2, "frequency_cm-1": 14, "speed_km_per_s": 2.5, "lifetime_ps": 420, "percent_of_heat": 2.8}, {"branch": 3, "at": "q = (0, 1/11, 1/5)", "equivalent_wavevectors": 4, "frequency_cm-1": 35, "speed_km_per_s": 4.2, "lifetime_ps": 73, "percent_of_heat": 2.5}, {"branch": 3, "at": "q = (1/11, 0, 1/5)", "equivalent_wavevectors": 4, "frequency_cm-1": 35, "speed_km_per_s": 4.2, "lifetime_ps": 70, "percent_of_heat": 2.4}, {"branch": 1, "at": "q = (0, 1/11, 0)", "equivalent_wavevectors": 2, "frequency_cm-1": 14, "speed_km_per_s": 2.5, "lifetime_ps": 340, "percent_of_heat": 2.2}], "heat_capacity_weighted_anharmonic_linewidth_percent_of_frequency": 2.9, "cubic_forces_at_classical_thermal_displacements_percent_of_harmonic": 22, "four_phonon_percent_of_heat_carrying_phonons_scattering": 17, "tunnelling_percent_of_conductivity": 2}, "structure": {"cell": {"a": 5.654, "b": 5.663, "c": 11.411}, "sites": [["Cu", "4c", 0, 0.25, 0.1399], ["In", "4c", 0, 0.25, 0.6274], ["Se", "4b", 0.25, 0.464, 0], ["S", "4a", 0.2276, 0, 0.25]], "relaxed_in": "r²SCAN", "starting_structure": "a calculated one from the Materials Project"}, "ground_state": {"method": "r²SCAN", "program": "dft", "energy_above_hull_meV_per_atom": 5, "magnetic_order": "none"}, "notes_on_the_results": {"notes": ["The conductivity would be 22% higher without four-phonon scattering, and unchanged in the relaxation-time approximation.", "Our own correction for the longest sound waves, which phono3py's mesh samples poorly, gives 17% of the conductivity.", "Tunnelling isn't calculated again for the mean values without four-phonon scattering, with one isotope of each element and in grains, but is held at 0.11 W/(m K).", "By the fitted force constants, the lowest optical mode at Γ is 62 cm⁻¹, with 59% of its kinetic energy on Cu, 20% on In and 14% on Se; and the lowest mode of the waves that double the cell, at q = (1/2, 1/2, 0), is 44 cm⁻¹, with 52% of its kinetic energy on In, 31% on Se and 12% on Cu.", "A separate calculation of its harmonic spectrum, by frozen waves, found no imaginary mode at its own wavevectors."]}, "run_times": {"this_property": ["Drawing of randomly displaced supercells: 1 s on 4 vCPUs (Intel Xeon).", "r²SCAN single point, 163 runs: from 10 s (24 atoms, 32 k-points) to 87 s (40 atoms, 60 k-points) on 16 vCPUs, summing to 81 min.", "r²SCAN single point, 15 runs: from 26 s (24 atoms, 32 k-points) to 1.8 min (40 atoms, 30 k-points) on 4 vCPUs, summing to 15 min.", "r²SCAN single point, 4 runs (40 atoms): from 3 s to 4 s (both of those: 3×3×3 k-mesh) on one H100 GPU, summing to 14 s.", "phono3py and FourPhonon, phonon Boltzmann transport with three-phonon scattering and randomly sampled four-phonon processes, after a fit of force constants to given forces (8 atoms, 1,210 three-phonon q-points): 5.3 min on 16 vCPUs (AMD EPYC).", "Together these used 24 vCPU-hours and 14 s of an H100."]}}